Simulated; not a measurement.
{"formula": "La4RhSi", "space_group": "C2/c", "property": "orbital make-up of the electronic states", "method": {"name": "r²SCAN, with Löwdin's projections of the states", "program": "our DFT code", "known_error": "In our tests on 61 crystals, our DFT code and VASP agreed within 0.05 eV on a centre and 1 point on a share nine times in ten, but another choice of orbitals often changes a share by 10 to 60% of itself, and typically moves a centre by 0.1 eV, or by 0.3 for an early metal's d and 0.7 for a metal's p."}, "notes": ["Our DFT code projects the states on free atoms' orbitals, made orthogonal by Löwdin's method, and our own script averages over energy, so counts and shares are approximate.", "A shell's centre is the mean energy of the middle 80% of its filled states, over all its element's atoms, and its marks are the means around their 10% and 90% points. Its count includes its share of the bonds, so a formally empty shell has one too.", "Energies are from the Fermi level, and states are counted down to −12 eV, or −17 for La 5d and Si 3p. A shell may have gaps between its marks, so its centre is a mean and needn't be a level. Weight in a distant band can pull a mark far out, and the centre too.", "Densities of states are of both spins, and are converged to about 5%, except beside narrow peaks and in dips. Those at the Fermi level are averaged over about 0.1 eV, so beside a steep edge they take in its tail.", "The rest of the states lies in shells that aren't named, such as most elements' outer s, or in no orbital, as between the atoms. Most metals' empty p shells aren't projected on, so their neighbours' counts and shares take in part of that weight.", "The d shell of La is wide enough to take in part of the neighbours' states, so its weight in the filled states and at the Fermi level can be too high.", "The f shell of La is empty in the free atom, so its count is mixed in from other states, and its weight in the filled states and at the Fermi level depends much on the projection."], "structure": {"cell": {"a": 8.951, "b": 14.278, "c": 6.276, "beta": 119.73}, "sites": [["La", "8f", 0.121, 0.1927, 0.0778], ["La", "8f", 0.215, 0.4348, 0.3205], ["Rh", "4e", 0, 0.0063, 0.25], ["Si", "4e", 0, 0.6212, 0.25]], "relaxed_in": "r²SCAN", "starting_structure": "a calculated one from the Alexandria database"}, "values": {"filled_shells": {"La 5d": {"electrons_per_atom": 2.2, "centre_eV": -1.61, "lower_mark_eV": -4.0, "upper_mark_eV": -0.3}, "La 4f": {"electrons_per_atom": 0.2, "centre_eV": -1.48, "lower_mark_eV": -3.1, "upper_mark_eV": -0.2}, "Rh 4d": {"electrons_per_atom": 8.2, "centre_eV": -2.75, "lower_mark_eV": -3.4, "upper_mark_eV": -1.7}, "Si 3p": {"electrons_per_atom": 2.9, "centre_eV": -1.86, "lower_mark_eV": -2.9, "upper_mark_eV": -0.9}}, "states_at_the_fermi_level_per_eV_per_atom": 0.74, "mean_states_per_eV_per_atom_in_ranges_from_the_fermi_level": {"−1.5 to 0 eV": 0.74, "−0.3 to 0 eV": 0.81, "0 to 0.3 eV": 0.86, "0 to 1.5 eV": 1.23}, "shares_at_the_fermi_level_percent": {"La 5d": 69, "La 4f": 7, "Si 3p": 5, "Rh 4d": 5, "the rest": 14}, "states_at_the_fermi_level_per_eV_per_atom_of_its_element": {"La 5d": 0.76, "La 4f": 0.083, "Rh 4d": 0.22, "Si 3p": 0.24}}, "ground_state": {"method": "r²SCAN", "program": "our DFT code", "energy_above_hull_meV_per_atom": 70, "magnetic_order": "none"}, "notes_on_the_results": {"notes": ["Within 1.5 eV of the Fermi level the density of states, per eV and atom and averaged over about 0.1 eV, is highest (1.74) at +1.25 eV. Within 1.5 eV of the Fermi level it is lowest (0.31) at −1.15 eV."]}, "run_times": {"this_property": ["Our DFT code, r²SCAN single point with density of states (12 atoms, 7×7×7 k-mesh, 12×12×12 k-mesh for the density of states): 1.9 min on 16 vCPUs (AMD EPYC)."]}}